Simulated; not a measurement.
{"film": "amorphous Ga–Zn oxide (Ga:Zn = 1:5)", "defect": "an oxygen vacancy", "method": "Plane-wave PAW DFT in VASP 6.6.1, with the potentials In_d, Ga_d_GW, Zn, O and H, at 450 eV, in a periodic amorphous cell of about 72 metal atoms, made self-consistent at the one k-point (¼, ¼, ¼). Each run begins with a rough one in PBEsol, which in a charged cell gives a BRMIX warning, as it starts from neutral atoms. Every run is a single point at a structure that r²SCAN relaxed in our DFT code, in a cell that a learned potential had quenched. A defect's structure is a minimum from a search about one site. It needn't be the lowest there, nor its charge the stable one. The cell has one defect for about 100 O, and a uniform background cancels any charge. Its O are matched to the perfect film's by the least movement, which also names any vacant site, and a distance from the defect is from the nearest of that site and its H. The O K edge is the absorption of X-rays by one O's 1s electron, in the dipole approximation, as the mean of three polarisations. The cell is made self-consistent, without spin, with a whole 1s electron or half of one taken from that O and from the cell, in the meta-GGA r²SCAN or LAK. With that density held, the empty levels are found at four special k-points. A line's energy is its level, plus the cost in total energy of the whole hole in the same functional, plus one constant for each method, which puts crystalline ZnO's highest peak at 537.6 eV, the median of seven published spectra, which span 1.1 eV. Lines are Gaussians, 1 eV wide at half height, and there are no vibrations or excitations of a second electron. Everything is for 528 to 548 eV. The edge is where the cross-section first reaches 0.25 Mb, the mean energy is weighted by it, and a peak is a maximum that stands out by 3% of the highest. An initial-state shift is the depth of r²SCAN's 1s level with no hole, less the mean in the perfect cell. For that, the levels of the half of the atoms that lie furthest from the defect are aligned with the perfect cell's. The O is the hydroxyl's, or at a vacancy the one within 4 Å whose level the vacancy changes most, up or down. It's compared with the O at the same site of the perfect film. A film's spectrum would be the mean over all its O. The initial-state shifts aren't corrected for the charged defect's periodic images or background. In, Ga and Zn count as bonded to O within 2.65, 2.35 and 2.5 Å, and to H within 2.45, 2.2 and 2.25, and H to O within 1.3.", "film's_making": "The film is modelled by 7 cubic, periodic and stoichiometric cells of 150 atoms, with no surface and no hydrogen of their own. A learned potential cooled each from a melt, at 30 K/ps from 1,900 to 700 K, at no pressure. Most compositions were cooled more slowly, but those like this one then tend to crystallise. 1 more of this film's cells was dropped for beginning to crystallise. r²SCAN relaxed the cells to zero pressure, though a cube keeps a shear stress of about 1 GPa, and aged them: it put a vacancy (neutral, and +2) or a proton at each O, or a hydride beside each metal atom, relaxed, undid that and relaxed again, and kept any form that was over 0.04 eV lower with no O–O or metal–metal bond. A wider search can still find lower ones. A sputtered or ALD film isn't made so, and its structure may differ.", "known_errors": "At three sites in r²SCAN with a whole hole, a 3×3×3 mesh in place of the four k-points changed the cross-section by 1% on average, and moved the edge and peaks by at most 0.1 eV, though a faint peak can come or go. No larger cell was tried, and no second code has repeated a spectrum.", "lab_check": "Six measured peaks of crystalline β-Ga₂O₃, In₂O₃ and Mg(OH)₂ were compared with our nearest ones. On the scale that we had fixed beforehand, from the highest peaks of ZnO and MgO, r²SCAN's with a whole hole were 1.0 eV off on average, or 30% of the peaks' spacing, which misses our bar of 15%. That matched different peaks of MgO, so after seeing the spectra we set the scale here on ZnO alone. On it the miss is 0.5 eV (15%) with a whole hole in either functional, which is no fresh test. Half a hole does as well on the oxides, but gives no separate first peak in the hydroxide. The heights weren't checked, and we found no measured spectrum of a film like these or of a defect.", "series": "O K edges: oxygen vacancies in amorphous Ga–Zn oxide (Ga:Zn = 1:5)", "cell": {"name": "cell 3, site 84", "atoms_with_no_defect": "Ga12 Zn60 O78", "side_Å": 12.41, "film's_density_g/cm³": 5.27}, "charge": "+2", "metals_about_the_vacant_site_in_the_perfect_film": "Ga2Zn", "atoms_within_4_Å_of_the_defect_or_described_below,_by_their_numbers_in_this_cell,_xyz_in_Å": "the vacant site: 0.00 0.00 0.00; Zn 31: 1.76 1.24 0.88; O 94: -1.02 -1.50 2.02; O 112: -1.24 -1.54 -1.95; O 106: 0.68 0.92 2.54; O 132: 0.69 0.61 -2.68; Ga 9: -2.43 -0.49 1.42; Ga 4: 0.50 -1.26 -2.53; Zn 59: 2.19 -1.94 0.43; O 114: -2.97 -0.15 -0.32; O 108: 1.77 -1.96 -1.44; O 90: 3.03 -0.11 0.45; O 91: -2.30 1.36 1.74; O 86: 1.40 2.89 0.09; Zn 54: 0.64 2.71 -1.64; Ga 3: 0.48 -0.91 3.12; Ga 5: -2.80 -0.58 -2.11; Zn 24: -3.20 1.70 -0.03; O 142: 2.10 -1.55 2.52; Zn 20: -1.00 1.71 3.18; Zn 65: -1.54 -3.34 -1.27", "about_this_form": ["The film doesn't go back once this defect is undone, so its changes include a lasting rearrangement."], "O": "atom 91", "is": "the most changed O within 4 Å", "neighbours_(and_how_many_O_each_metal_has)": "Ga at 1.88 Å (4 O), Zn at 1.97 Å (4 O), Zn at 2.01 Å (3 O), Zn at 2.03 Å (4 O)", "from_the_defect_Å": 3.19, "in_the_perfect_film": "Ga at 1.84 Å (4 O), Zn at 1.94 Å (4 O), Zn at 2.08 Å (5 O), Zn at 2.32 Å (5 O)", "moved_from_there_Å": 0.13, "initial-state_shift_in_r²SCAN_eV": 0.41, "of_which_the_change_from_the_perfect_film_eV": 0.85, "absorption_in_the_perfect_film": {"cross-section_in_Mb_at_every_0.5_eV_from_528_eV": {"r²SCAN, whole hole": "0.00 0.00 0.00 0.00 0.00 0.01 0.05 0.12 0.26 0.46 0.70 0.90 0.94 0.95 0.91 0.80 0.73 0.72 0.71 0.76 0.81 0.86 0.88 0.81 0.70 0.57 0.50 0.48 0.45 0.41 0.41 0.39 0.34 0.32 0.30 0.27 0.25 0.27 0.28 0.30 0.32", "r²SCAN, half a hole": "0.00 0.00 0.00 0.00 0.01 0.04 0.08 0.16 0.26 0.40 0.59 0.74 0.88 1.00 0.93 0.82 0.83 0.84 0.83 0.85 0.89 1.06 1.15 1.10 0.95 0.79 0.70 0.63 0.57 0.58 0.55 0.48 0.45 0.41 0.35 0.30 0.30 0.31 0.33 0.35 0.37", "LAK, whole hole": "0.00 0.00 0.00 0.00 0.00 0.02 0.05 0.13 0.28 0.48 0.71 0.87 0.92 0.96 0.91 0.76 0.69 0.68 0.67 0.71 0.76 0.82 0.84 0.77 0.67 0.56 0.51 0.48 0.42 0.39 0.39 0.37 0.33 0.31 0.29 0.26 0.25 0.26 0.28 0.30 0.32"}, "peaks_in_eV_(and_Mb)": {"r²SCAN, whole hole": "534.6 (0.95), 538.8 (0.89)", "r²SCAN, half a hole": "534.5 (1.00), 539.0 (1.15)", "LAK, whole hole": "534.5 (0.96), 538.8 (0.85)"}, "edge_eV": {"r²SCAN, whole hole": 531.97, "r²SCAN, half a hole": 531.95, "LAK, whole hole": 531.91}, "mean_energy_eV": {"r²SCAN, whole hole": 538.4, "r²SCAN, half a hole": 538.79, "LAK, whole hole": 538.37}}, "absorption_with_the_defect": {"cross-section_in_Mb_at_every_0.5_eV_from_528_eV": {"r²SCAN, whole hole": "0.00 0.00 0.00 0.00 0.00 0.00 0.01 0.03 0.11 0.30 0.62 0.96 1.10 1.02 0.86 0.78 0.77 0.72 0.71 0.73 0.78 0.79 0.75 0.70 0.68 0.74 0.73 0.61 0.50 0.45 0.46 0.47 0.45 0.38 0.32 0.30 0.30 0.28 0.28 0.29 0.32", "r²SCAN, half a hole": "0.00 0.00 0.00 0.00 0.00 0.00 0.02 0.07 0.16 0.31 0.53 0.79 0.99 1.00 0.91 0.85 0.84 0.86 0.82 0.82 0.88 0.91 0.88 0.82 0.89 0.97 0.90 0.78 0.68 0.63 0.63 0.64 0.57 0.46 0.42 0.39 0.34 0.32 0.32 0.35 0.37", "LAK, whole hole": "0.00 0.00 0.00 0.00 0.00 0.00 0.01 0.05 0.16 0.42 0.75 0.95 0.99 0.89 0.75 0.74 0.74 0.72 0.70 0.70 0.73 0.74 0.71 0.66 0.64 0.72 0.69 0.58 0.49 0.46 0.46 0.46 0.43 0.37 0.31 0.30 0.30 0.27 0.28 0.30 0.33"}, "peaks_in_eV_(and_Mb)": {"r²SCAN, whole hole": "534.0 (1.10), 538.3 (0.79), 540.7 (0.76)", "r²SCAN, half a hole": "534.2 (1.02), 536.5 (0.86), 538.5 (0.91), 540.5 (0.97)", "LAK, whole hole": "533.8 (0.99), 538.3 (0.74), 540.7 (0.73)"}, "edge_eV": {"r²SCAN, whole hole": 532.4, "r²SCAN, half a hole": 532.31, "LAK, whole hole": 532.21}, "mean_energy_eV": {"r²SCAN, whole hole": 538.74, "r²SCAN, half a hole": 539.11, "LAK, whole hole": 538.69}}, "change_from_the_perfect_film_eV": {"edge": {"r²SCAN, whole hole": 0.43, "r²SCAN, half a hole": 0.36, "LAK, whole hole": 0.3}, "mean energy": {"r²SCAN, whole hole": 0.33, "r²SCAN, half a hole": 0.32, "LAK, whole hole": 0.32}}, "run_times": ["r²SCAN ground state, with core levels and field gradients, in VASP, 2 runs (149 to 150 atoms): 299 to 329 s each on 16 vCPUs (AMD EPYC).", "r²SCAN single point with a core hole, and its absorption at that density, in VASP, 2 runs (149 to 150 atoms): 1,337 to 1,783 s each on 16 vCPUs (AMD EPYC).", "r²SCAN single point with half a core hole, and its absorption at that density, in VASP, 2 runs (149 to 150 atoms): 1,345 to 1,375 s each on 16 vCPUs (AMD EPYC).", "LAK single point with a core hole, and its absorption at that density, in VASP, 2 runs (149 to 150 atoms): 1,156 to 1,405 s each on 16 vCPUs (AMD EPYC).", "LAK ground state, with core levels and field gradients, in VASP, 2 runs (149 to 150 atoms): 434 to 508 s each on 16 vCPUs (AMD EPYC, Intel Xeon)."]}